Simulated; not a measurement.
{"series": "A film of a polar (Pca2₁) fluorite-type crystal (001), 8 cation planes thick, at the polar bulk's lattice, between Mo-ended MoN(0001) electrodes", "what_changes": "the film", "about": "These values are gathered from the members' own records, and the series may have further members that aren't given here. A pair of members is compared in the methods that have both. The methods disagree on it if two put it in opposite orders, each by more than any stated margin, and it's otherwise too close to tell if one is within that margin. Signs are counted likewise. A percentage is null where the mean size is within the margin. Agreement between methods doesn't show that they're right.", "quantities": [{"quantity": "the electron barrier at the top electrode, with the polarisation pointing towards it, with HSE06's band edges, in eV", "methods_and_checks": ["Each is a shorted, periodic stack at 0 K, relaxed in r²SCAN+rVV10 in VASP from one domain, with interfaces that the learned potential PET-MAD proposed. The other methods are single points on that structure. The electrodes are strained onto the film, by amounts and in cells that can differ between members. An alloy is one ordered arrangement. A stack with an electrode of pure Fe, Co or Ni has collinear spin, and any other has no spin, even if it's magnetic. A barrier is the distance from the Fermi level to the film's band edge, extrapolated to its outermost cations along the straight line of the electrostatic potential at its middle's atoms, whose slope is the field. In a polar (001) fluorite that line is fitted with a tail from each face, which falls to 31% a plane, so its field is the one that the middle would have without the faces' distortions. The values with HSE06's edges are r²SCAN+rVV10's, moved by HSE06's shift of the edge in the film's bulk, so for one bulk their changes are r²SCAN+rVV10's own. These ideal interfaces miss our marks against measured ones, which are rough, oxidised and full of defects. Our 52 barriers with HSE06's edges are a mean of 0.6 eV (28%) off, counting three that we couldn't calculate as wholly wrong, and their changes between electrodes 0.47 eV (94%), with 71% of signs right. In GaN the Fermi level always came out too near the valence band, by up to 1.2 eV. In our own tests, HSE06 in the whole stack differed from its edges alone by a mean of 0.15 eV, and by up to 0.7 (25%). An electrode twice as thick moved two stacks' barriers by up to 0.07 eV (3%), and Quantum ESPRESSO matched VASP's PBEsol barriers to a mean of 0.01 eV (under 1%). Faces of nearly the same energy can have very different barriers, and the search can miss a lower one. Between HfO₂, Hf₀.₅Zr₀.₅O₂ and ZrO₂ on one electrode, beyond the usual shift between those films, 30% of the barriers differed by over 0.25 eV (14% of their mean), and the worst by 2.5 eV, which can reverse the change on switching. So such a difference may come from the face that was found, and not from the film or electrode."], "members": [{"member": "HfO₂", "note": "Its cell has 79 Å², with an electrode strained by up to 6%.", "HSE06's edges on r²SCAN+rVV10's line-up": 2.72}, {"member": "Hf₀.₅Zr₀.₅O₂", "note": "Its cell has 26 Å², with an electrode strained by up to 8%. It has doubts on spin.", "HSE06's edges on r²SCAN+rVV10's line-up": 2.66}, {"member": "ZrO₂", "note": "Its cell has 27 Å², with an electrode strained by up to 8%. It has doubts on spin.", "HSE06's edges on r²SCAN+rVV10's line-up": 2.45}]}, {"quantity": "the electron barrier at the top electrode, with the polarisation pointing towards it, in eV", "methods_and_checks": ["Each is a shorted, periodic stack at 0 K, relaxed in r²SCAN+rVV10 in VASP from one domain, with interfaces that the learned potential PET-MAD proposed. The other methods are single points on that structure. The electrodes are strained onto the film, by amounts and in cells that can differ between members. An alloy is one ordered arrangement. A stack with an electrode of pure Fe, Co or Ni has collinear spin, and any other has no spin, even if it's magnetic. A barrier is the distance from the Fermi level to the film's band edge, extrapolated to its outermost cations along the straight line of the electrostatic potential at its middle's atoms, whose slope is the field. In a polar (001) fluorite that line is fitted with a tail from each face, which falls to 31% a plane, so its field is the one that the middle would have without the faces' distortions. These ideal interfaces miss our marks against measured ones, which are rough, oxidised and full of defects. Our 52 barriers with HSE06's edges are a mean of 0.6 eV (28%) off, counting three that we couldn't calculate as wholly wrong, and their changes between electrodes 0.47 eV (94%), with 71% of signs right. In GaN the Fermi level always came out too near the valence band, by up to 1.2 eV. In our own tests, HSE06 in the whole stack differed from its edges alone by a mean of 0.15 eV, and by up to 0.7 (25%). An electrode twice as thick moved two stacks' barriers by up to 0.07 eV (3%), and Quantum ESPRESSO matched VASP's PBEsol barriers to a mean of 0.01 eV (under 1%). Faces of nearly the same energy can have very different barriers, and the search can miss a lower one. Between HfO₂, Hf₀.₅Zr₀.₅O₂ and ZrO₂ on one electrode, beyond the usual shift between those films, 30% of the barriers differed by over 0.25 eV (14% of their mean), and the worst by 2.5 eV, which can reverse the change on switching. So such a difference may come from the face that was found, and not from the film or electrode."], "members": [{"member": "HfO₂", "note": "Its cell has 79 Å², with an electrode strained by up to 6%.", "r²SCAN+rVV10": 2.29, "PBEsol": 2.02, "LDA": 1.94, "RPBE": 2.15, "TASK": 2.79}, {"member": "Hf₀.₅Zr₀.₅O₂", "note": "Its cell has 26 Å², with an electrode strained by up to 8%. It has doubts on spin.", "r²SCAN+rVV10": 2.24, "PBEsol": 1.95, "LDA": 1.89, "RPBE": 2.03, "TASK": 2.61}, {"member": "ZrO₂", "note": "Its cell has 27 Å², with an electrode strained by up to 8%. It has doubts on spin.", "r²SCAN+rVV10": 2.04, "PBEsol": 1.76, "LDA": 1.72, "RPBE": 1.84, "TASK": 2.38}], "agreement": {"margin": 0.05, "all methods": {"on_each_member's_sign": {"agree": 3, "disagree": 0}, "on_each_pair's_order": {"agree": 2, "disagree": 0, "too_close_to_tell": 1}}, "PBEsol against r²SCAN+rVV10": {"on_each_member's_sign": {"agree": 3, "disagree": 0}, "on_each_pair's_order": {"agree": 2, "disagree": 0, "too_close_to_tell": 1}, "mean_difference": -0.28, "mean_absolute_difference_as_percent_of_the_mean_size": 12.8, "mean_absolute_difference_in_changes_between_members_as_percent_of_their_mean_size": 8.0}, "LDA against r²SCAN+rVV10": {"on_each_member's_sign": {"agree": 3, "disagree": 0}, "on_each_pair's_order": {"agree": 2, "disagree": 0, "too_close_to_tell": 1}, "mean_difference": -0.34, "mean_absolute_difference_as_percent_of_the_mean_size": 15.5, "mean_absolute_difference_in_changes_between_members_as_percent_of_their_mean_size": 12.0}, "RPBE against r²SCAN+rVV10": {"on_each_member's_sign": {"agree": 3, "disagree": 0}, "on_each_pair's_order": {"agree": 2, "disagree": 0, "too_close_to_tell": 1}, "mean_difference": -0.183, "mean_absolute_difference_as_percent_of_the_mean_size": 8.4, "mean_absolute_difference_in_changes_between_members_as_percent_of_their_mean_size": 28.0}, "TASK against r²SCAN+rVV10": {"on_each_member's_sign": {"agree": 3, "disagree": 0}, "on_each_pair's_order": {"agree": 2, "disagree": 0, "too_close_to_tell": 1}, "mean_difference": 0.403, "mean_absolute_difference_as_percent_of_the_mean_size": 18.4, "mean_absolute_difference_in_changes_between_members_as_percent_of_their_mean_size": 64.0}}}, {"quantity": "the electron barrier at the top electrode, with the polarisation pointing away from it, with HSE06's band edges, in eV", "methods_and_checks": ["Each is a shorted, periodic stack at 0 K, relaxed in r²SCAN+rVV10 in VASP from one domain, with interfaces that the learned potential PET-MAD proposed. The other methods are single points on that structure. The electrodes are strained onto the film, by amounts and in cells that can differ between members. An alloy is one ordered arrangement. A stack with an electrode of pure Fe, Co or Ni has collinear spin, and any other has no spin, even if it's magnetic. A barrier is the distance from the Fermi level to the film's band edge, extrapolated to its outermost cations along the straight line of the electrostatic potential at its middle's atoms, whose slope is the field. In a polar (001) fluorite that line is fitted with a tail from each face, which falls to 31% a plane, so its field is the one that the middle would have without the faces' distortions. The values with HSE06's edges are r²SCAN+rVV10's, moved by HSE06's shift of the edge in the film's bulk, so for one bulk their changes are r²SCAN+rVV10's own. These ideal interfaces miss our marks against measured ones, which are rough, oxidised and full of defects. Our 52 barriers with HSE06's edges are a mean of 0.6 eV (28%) off, counting three that we couldn't calculate as wholly wrong, and their changes between electrodes 0.47 eV (94%), with 71% of signs right. In GaN the Fermi level always came out too near the valence band, by up to 1.2 eV. In our own tests, HSE06 in the whole stack differed from its edges alone by a mean of 0.15 eV, and by up to 0.7 (25%). An electrode twice as thick moved two stacks' barriers by up to 0.07 eV (3%), and Quantum ESPRESSO matched VASP's PBEsol barriers to a mean of 0.01 eV (under 1%). Faces of nearly the same energy can have very different barriers, and the search can miss a lower one. Between HfO₂, Hf₀.₅Zr₀.₅O₂ and ZrO₂ on one electrode, beyond the usual shift between those films, 30% of the barriers differed by over 0.25 eV (14% of their mean), and the worst by 2.5 eV, which can reverse the change on switching. So such a difference may come from the face that was found, and not from the film or electrode."], "members": [{"member": "HfO₂", "note": "Its cell has 79 Å², with an electrode strained by up to 6%.", "HSE06's edges on r²SCAN+rVV10's line-up": 2.09}, {"member": "Hf₀.₅Zr₀.₅O₂", "note": "Its cell has 26 Å², with an electrode strained by up to 8%. It has doubts on spin.", "HSE06's edges on r²SCAN+rVV10's line-up": 1.7}, {"member": "ZrO₂", "note": "Its cell has 27 Å², with an electrode strained by up to 8%. It has doubts on spin.", "HSE06's edges on r²SCAN+rVV10's line-up": 1.53}]}, {"quantity": "the electron barrier at the top electrode, with the polarisation pointing away from it, in eV", "methods_and_checks": ["Each is a shorted, periodic stack at 0 K, relaxed in r²SCAN+rVV10 in VASP from one domain, with interfaces that the learned potential PET-MAD proposed. The other methods are single points on that structure. The electrodes are strained onto the film, by amounts and in cells that can differ between members. An alloy is one ordered arrangement. A stack with an electrode of pure Fe, Co or Ni has collinear spin, and any other has no spin, even if it's magnetic. A barrier is the distance from the Fermi level to the film's band edge, extrapolated to its outermost cations along the straight line of the electrostatic potential at its middle's atoms, whose slope is the field. In a polar (001) fluorite that line is fitted with a tail from each face, which falls to 31% a plane, so its field is the one that the middle would have without the faces' distortions. These ideal interfaces miss our marks against measured ones, which are rough, oxidised and full of defects. Our 52 barriers with HSE06's edges are a mean of 0.6 eV (28%) off, counting three that we couldn't calculate as wholly wrong, and their changes between electrodes 0.47 eV (94%), with 71% of signs right. In GaN the Fermi level always came out too near the valence band, by up to 1.2 eV. In our own tests, HSE06 in the whole stack differed from its edges alone by a mean of 0.15 eV, and by up to 0.7 (25%). An electrode twice as thick moved two stacks' barriers by up to 0.07 eV (3%), and Quantum ESPRESSO matched VASP's PBEsol barriers to a mean of 0.01 eV (under 1%). Faces of nearly the same energy can have very different barriers, and the search can miss a lower one. Between HfO₂, Hf₀.₅Zr₀.₅O₂ and ZrO₂ on one electrode, beyond the usual shift between those films, 30% of the barriers differed by over 0.25 eV (14% of their mean), and the worst by 2.5 eV, which can reverse the change on switching. So such a difference may come from the face that was found, and not from the film or electrode."], "members": [{"member": "HfO₂", "note": "Its cell has 79 Å², with an electrode strained by up to 6%.", "r²SCAN+rVV10": 1.66, "PBEsol": 1.4, "LDA": 1.32, "RPBE": 1.52, "TASK": 2.11}, {"member": "Hf₀.₅Zr₀.₅O₂", "note": "Its cell has 26 Å², with an electrode strained by up to 8%. It has doubts on spin.", "r²SCAN+rVV10": 1.28, "PBEsol": 1.03, "LDA": 0.98, "RPBE": 1.11, "TASK": 1.59}, {"member": "ZrO₂", "note": "Its cell has 27 Å², with an electrode strained by up to 8%. It has doubts on spin.", "r²SCAN+rVV10": 1.12, "PBEsol": 0.88, "LDA": 0.84, "RPBE": 0.94, "TASK": 1.41}], "agreement": {"margin": 0.05, "all methods": {"on_each_member's_sign": {"agree": 3, "disagree": 0}, "on_each_pair's_order": {"agree": 3, "disagree": 0}}, "PBEsol against r²SCAN+rVV10": {"on_each_member's_sign": {"agree": 3, "disagree": 0}, "on_each_pair's_order": {"agree": 3, "disagree": 0}, "mean_difference": -0.25, "mean_absolute_difference_as_percent_of_the_mean_size": 18.5, "mean_absolute_difference_in_changes_between_members_as_percent_of_their_mean_size": 3.7}, "LDA against r²SCAN+rVV10": {"on_each_member's_sign": {"agree": 3, "disagree": 0}, "on_each_pair's_order": {"agree": 3, "disagree": 0}, "mean_difference": -0.307, "mean_absolute_difference_as_percent_of_the_mean_size": 22.7, "mean_absolute_difference_in_changes_between_members_as_percent_of_their_mean_size": 11.1}, "RPBE against r²SCAN+rVV10": {"on_each_member's_sign": {"agree": 3, "disagree": 0}, "on_each_pair's_order": {"agree": 3, "disagree": 0}, "mean_difference": -0.163, "mean_absolute_difference_as_percent_of_the_mean_size": 12.1, "mean_absolute_difference_in_changes_between_members_as_percent_of_their_mean_size": 7.4}, "TASK against r²SCAN+rVV10": {"on_each_member's_sign": {"agree": 3, "disagree": 0}, "on_each_pair's_order": {"agree": 3, "disagree": 0}, "mean_difference": 0.35, "mean_absolute_difference_as_percent_of_the_mean_size": 25.9, "mean_absolute_difference_in_changes_between_members_as_percent_of_their_mean_size": 29.6}}}, {"quantity": "the upward polarisation in the film's middle, as a share of the bulk's at the same strain, after relaxing from the upward state", "methods_and_checks": ["Each is a shorted, periodic stack at 0 K, relaxed in r²SCAN+rVV10 in VASP from one domain, with interfaces that the learned potential PET-MAD proposed. The other methods are single points on that structure. The electrodes are strained onto the film, by amounts and in cells that can differ between members. An alloy is one ordered arrangement. A stack with an electrode of pure Fe, Co or Ni has collinear spin, and any other has no spin, even if it's magnetic. The barriers' changes on switching also miss our mark. Eight are a mean of 0.7 eV (130%) from measured ones, which is worse than guessing no change. SrRuO₃'s screening length on BaTiO₃ is 2.1 and 3.4 times two measured ones. An electrode twice as thick moved two stacks' changes by 0.05 eV (14 and 10%). Faces of nearly the same energy can have very different barriers, and the search can miss a lower one. Between HfO₂, Hf₀.₅Zr₀.₅O₂ and ZrO₂ on one electrode, beyond the usual shift between those films, 30% of the barriers differed by over 0.25 eV (14% of their mean), and the worst by 2.5 eV, which can reverse the change on switching. So such a difference may come from the face that was found, and not from the film or electrode."], "members": [{"member": "HfO₂", "note": "Its cell has 79 Å², with an electrode strained by up to 6%.", "r²SCAN+rVV10": 1.08}, {"member": "Hf₀.₅Zr₀.₅O₂", "note": "Its cell has 26 Å², with an electrode strained by up to 8%. It has doubts on spin.", "r²SCAN+rVV10": 1.15}, {"member": "ZrO₂", "note": "Its cell has 27 Å², with an electrode strained by up to 8%. It has doubts on spin.", "r²SCAN+rVV10": 1.17}]}, {"quantity": "the top electrode's electron barrier with the polarisation pointing away from it, less that with it pointing towards it, in eV", "methods_and_checks": ["Each is a shorted, periodic stack at 0 K, relaxed in r²SCAN+rVV10 in VASP from one domain, with interfaces that the learned potential PET-MAD proposed. The other methods are single points on that structure. The electrodes are strained onto the film, by amounts and in cells that can differ between members. An alloy is one ordered arrangement. A stack with an electrode of pure Fe, Co or Ni has collinear spin, and any other has no spin, even if it's magnetic. A barrier is the distance from the Fermi level to the film's band edge, extrapolated to its outermost cations along the straight line of the electrostatic potential at its middle's atoms, whose slope is the field. In a polar (001) fluorite that line is fitted with a tail from each face, which falls to 31% a plane, so its field is the one that the middle would have without the faces' distortions. A cubic electrode on a perovskite starts from one registry in both polarities, and otherwise each polarity has its own lowest interfaces. A change in their bonding can outweigh the imperfect screening, and reverse the sign. The barriers' changes on switching also miss our mark. Eight are a mean of 0.7 eV (130%) from measured ones, which is worse than guessing no change. SrRuO₃'s screening length on BaTiO₃ is 2.1 and 3.4 times two measured ones. An electrode twice as thick moved two stacks' changes by 0.05 eV (14 and 10%). Faces of nearly the same energy can have very different barriers, and the search can miss a lower one. Between HfO₂, Hf₀.₅Zr₀.₅O₂ and ZrO₂ on one electrode, beyond the usual shift between those films, 30% of the barriers differed by over 0.25 eV (14% of their mean), and the worst by 2.5 eV, which can reverse the change on switching. So such a difference may come from the face that was found, and not from the film or electrode."], "members": [{"member": "HfO₂", "note": "Its cell has 79 Å², with an electrode strained by up to 6%.", "r²SCAN+rVV10": -0.63, "PBEsol": -0.62, "LDA": -0.62, "RPBE": -0.63, "TASK": -0.69}, {"member": "Hf₀.₅Zr₀.₅O₂", "note": "Its cell has 26 Å², with an electrode strained by up to 8%. It has doubts on spin.", "r²SCAN+rVV10": -0.96, "PBEsol": -0.92, "LDA": -0.91, "RPBE": -0.93, "TASK": -1.02}, {"member": "ZrO₂", "note": "Its cell has 27 Å², with an electrode strained by up to 8%. It has doubts on spin.", "r²SCAN+rVV10": -0.92, "PBEsol": -0.88, "LDA": -0.88, "RPBE": -0.89, "TASK": -0.98}], "agreement": {"margin": 0.05, "all methods": {"on_each_member's_sign": {"agree": 3, "disagree": 0}, "on_each_pair's_order": {"agree": 2, "disagree": 0, "too_close_to_tell": 1}}, "PBEsol against r²SCAN+rVV10": {"on_each_member's_sign": {"agree": 3, "disagree": 0}, "on_each_pair's_order": {"agree": 2, "disagree": 0, "too_close_to_tell": 1}, "mean_difference": 0.03, "mean_absolute_difference_as_percent_of_the_mean_size": 3.6, "mean_absolute_difference_in_changes_between_members_as_percent_of_their_mean_size": 9.1}, "LDA against r²SCAN+rVV10": {"on_each_member's_sign": {"agree": 3, "disagree": 0}, "on_each_pair's_order": {"agree": 2, "disagree": 0, "too_close_to_tell": 1}, "mean_difference": 0.0333, "mean_absolute_difference_as_percent_of_the_mean_size": 4.0, "mean_absolute_difference_in_changes_between_members_as_percent_of_their_mean_size": 12.1}, "RPBE against r²SCAN+rVV10": {"on_each_member's_sign": {"agree": 3, "disagree": 0}, "on_each_pair's_order": {"agree": 2, "disagree": 0, "too_close_to_tell": 1}, "mean_difference": 0.02, "mean_absolute_difference_as_percent_of_the_mean_size": 2.4, "mean_absolute_difference_in_changes_between_members_as_percent_of_their_mean_size": 9.1}, "TASK against r²SCAN+rVV10": {"on_each_member's_sign": {"agree": 3, "disagree": 0}, "on_each_pair's_order": {"agree": 2, "disagree": 0, "too_close_to_tell": 1}, "mean_difference": -0.06, "mean_absolute_difference_as_percent_of_the_mean_size": 7.2, "mean_absolute_difference_in_changes_between_members_as_percent_of_their_mean_size": 0.0}}}, {"quantity": "the top electrode's effective screening length, in Å", "methods_and_checks": ["Each is a shorted, periodic stack at 0 K, relaxed in r²SCAN+rVV10 in VASP from one domain, with interfaces that the learned potential PET-MAD proposed. The other methods are single points on that structure. The electrodes are strained onto the film, by amounts and in cells that can differ between members. An alloy is one ordered arrangement. A stack with an electrode of pure Fe, Co or Ni has collinear spin, and any other has no spin, even if it's magnetic. A barrier is the distance from the Fermi level to the film's band edge, extrapolated to its outermost cations along the straight line of the electrostatic potential at its middle's atoms, whose slope is the field. In a polar (001) fluorite that line is fitted with a tail from each face, which falls to 31% a plane, so its field is the one that the middle would have without the faces' distortions. The effective screening length is ε₀ times the barrier's change on switching, over the displacement field's. A cubic electrode on a perovskite starts from one registry in both polarities, and otherwise each polarity has its own lowest interfaces. A change in their bonding can outweigh the imperfect screening, and reverse the sign. The barriers' changes on switching also miss our mark. Eight are a mean of 0.7 eV (130%) from measured ones, which is worse than guessing no change. SrRuO₃'s screening length on BaTiO₃ is 2.1 and 3.4 times two measured ones. An electrode twice as thick moved two stacks' changes by 0.05 eV (14 and 10%). Faces of nearly the same energy can have very different barriers, and the search can miss a lower one. Between HfO₂, Hf₀.₅Zr₀.₅O₂ and ZrO₂ on one electrode, beyond the usual shift between those films, 30% of the barriers differed by over 0.25 eV (14% of their mean), and the worst by 2.5 eV, which can reverse the change on switching. So such a difference may come from the face that was found, and not from the film or electrode."], "members": [{"member": "HfO₂", "note": "Its cell has 79 Å², with an electrode strained by up to 6%.", "r²SCAN+rVV10": -0.046}, {"member": "Hf₀.₅Zr₀.₅O₂", "note": "Its cell has 26 Å², with an electrode strained by up to 8%. It has doubts on spin.", "r²SCAN+rVV10": -0.064}, {"member": "ZrO₂", "note": "Its cell has 27 Å², with an electrode strained by up to 8%. It has doubts on spin.", "r²SCAN+rVV10": -0.062}]}, {"quantity": "the field along the polarisation, in MV/cm", "methods_and_checks": ["Each is a shorted, periodic stack at 0 K, relaxed in r²SCAN+rVV10 in VASP from one domain, with interfaces that the learned potential PET-MAD proposed. The other methods are single points on that structure. The electrodes are strained onto the film, by amounts and in cells that can differ between members. An alloy is one ordered arrangement. A stack with an electrode of pure Fe, Co or Ni has collinear spin, and any other has no spin, even if it's magnetic. A barrier is the distance from the Fermi level to the film's band edge, extrapolated to its outermost cations along the straight line of the electrostatic potential at its middle's atoms, whose slope is the field. In a polar (001) fluorite that line is fitted with a tail from each face, which falls to 31% a plane, so its field is the one that the middle would have without the faces' distortions. A cubic electrode on a perovskite starts from one registry in both polarities, and otherwise each polarity has its own lowest interfaces. A change in their bonding can outweigh the imperfect screening, and reverse the sign. The barriers' changes on switching also miss our mark. Eight are a mean of 0.7 eV (130%) from measured ones, which is worse than guessing no change. SrRuO₃'s screening length on BaTiO₃ is 2.1 and 3.4 times two measured ones. An electrode twice as thick moved two stacks' changes by 0.05 eV (14 and 10%). Faces of nearly the same energy can have very different barriers, and the search can miss a lower one. Between HfO₂, Hf₀.₅Zr₀.₅O₂ and ZrO₂ on one electrode, beyond the usual shift between those films, 30% of the barriers differed by over 0.25 eV (14% of their mean), and the worst by 2.5 eV, which can reverse the change on switching. So such a difference may come from the face that was found, and not from the film or electrode."], "members": [{"member": "HfO₂", "note": "Its cell has 79 Å², with an electrode strained by up to 6%.", "r²SCAN+rVV10": 3.6, "PBEsol": 3.54, "LDA": 3.53, "RPBE": 3.59, "TASK": 3.92}, {"member": "Hf₀.₅Zr₀.₅O₂", "note": "Its cell has 26 Å², with an electrode strained by up to 8%. It has doubts on spin.", "r²SCAN+rVV10": 5.44, "PBEsol": 5.2, "LDA": 5.18, "RPBE": 5.25, "TASK": 5.78}, {"member": "ZrO₂", "note": "Its cell has 27 Å², with an electrode strained by up to 8%. It has doubts on spin.", "r²SCAN+rVV10": 5.2, "PBEsol": 4.98, "LDA": 4.97, "RPBE": 5.04, "TASK": 5.52}], "agreement": {"margin": 0.3, "all methods": {"on_each_member's_sign": {"agree": 3, "disagree": 0}, "on_each_pair's_order": {"agree": 2, "disagree": 0, "too_close_to_tell": 1}}, "PBEsol against r²SCAN+rVV10": {"on_each_member's_sign": {"agree": 3, "disagree": 0}, "on_each_pair's_order": {"agree": 2, "disagree": 0, "too_close_to_tell": 1}, "mean_difference": -0.173, "mean_absolute_difference_as_percent_of_the_mean_size": 3.7, "mean_absolute_difference_in_changes_between_members_as_percent_of_their_mean_size": 9.8}, "LDA against r²SCAN+rVV10": {"on_each_member's_sign": {"agree": 3, "disagree": 0}, "on_each_pair's_order": {"agree": 2, "disagree": 0, "too_close_to_tell": 1}, "mean_difference": -0.187, "mean_absolute_difference_as_percent_of_the_mean_size": 3.9, "mean_absolute_difference_in_changes_between_members_as_percent_of_their_mean_size": 10.3}, "RPBE against r²SCAN+rVV10": {"on_each_member's_sign": {"agree": 3, "disagree": 0}, "on_each_pair's_order": {"agree": 2, "disagree": 0, "too_close_to_tell": 1}, "mean_difference": -0.12, "mean_absolute_difference_as_percent_of_the_mean_size": 2.5, "mean_absolute_difference_in_changes_between_members_as_percent_of_their_mean_size": 9.8}, "TASK against r²SCAN+rVV10": {"on_each_member's_sign": {"agree": 3, "disagree": 0}, "on_each_pair's_order": {"agree": 2, "disagree": 0, "too_close_to_tell": 1}, "mean_difference": 0.327, "mean_absolute_difference_as_percent_of_the_mean_size": 6.9, "mean_absolute_difference_in_changes_between_members_as_percent_of_their_mean_size": 1.1}}}, {"quantity": "the electron barrier with the polarisation pointing away from the electrode, where HSE06 was also run in the whole stack, in eV", "methods_and_checks": ["Each is a shorted, periodic stack at 0 K, relaxed in r²SCAN+rVV10 in VASP from one domain, with interfaces that the learned potential PET-MAD proposed. The other methods are single points on that structure. The electrodes are strained onto the film, by amounts and in cells that can differ between members. An alloy is one ordered arrangement. A stack with an electrode of pure Fe, Co or Ni has collinear spin, and any other has no spin, even if it's magnetic. A barrier is the distance from the Fermi level to the film's band edge, extrapolated to its outermost cations along the straight line of the electrostatic potential at its middle's atoms, whose slope is the field. In a polar (001) fluorite that line is fitted with a tail from each face, which falls to 31% a plane, so its field is the one that the middle would have without the faces' distortions. The values with HSE06's edges are r²SCAN+rVV10's, moved by HSE06's shift of the edge in the film's bulk, so for one bulk their changes are r²SCAN+rVV10's own. These ideal interfaces miss our marks against measured ones, which are rough, oxidised and full of defects. Our 52 barriers with HSE06's edges are a mean of 0.6 eV (28%) off, counting three that we couldn't calculate as wholly wrong, and their changes between electrodes 0.47 eV (94%), with 71% of signs right. In GaN the Fermi level always came out too near the valence band, by up to 1.2 eV. In our own tests, HSE06 in the whole stack differed from its edges alone by a mean of 0.15 eV, and by up to 0.7 (25%). An electrode twice as thick moved two stacks' barriers by up to 0.07 eV (3%), and Quantum ESPRESSO matched VASP's PBEsol barriers to a mean of 0.01 eV (under 1%). Faces of nearly the same energy can have very different barriers, and the search can miss a lower one. Between HfO₂, Hf₀.₅Zr₀.₅O₂ and ZrO₂ on one electrode, beyond the usual shift between those films, 30% of the barriers differed by over 0.25 eV (14% of their mean), and the worst by 2.5 eV, which can reverse the change on switching. So such a difference may come from the face that was found, and not from the film or electrode."], "members": [{"member": "Hf₀.₅Zr₀.₅O₂", "note": "Its cell has 26 Å², with an electrode strained by up to 8%. It has doubts on spin.", "HSE06's edges on r²SCAN+rVV10's line-up": 1.7, "HSE06 in the whole stack": 1.67}, {"member": "ZrO₂", "note": "Its cell has 27 Å², with an electrode strained by up to 8%. It has doubts on spin.", "HSE06's edges on r²SCAN+rVV10's line-up": 1.53, "HSE06 in the whole stack": 1.49}], "agreement": {"margin": 0.05, "HSE06 in the whole stack against HSE06's edges on r²SCAN+rVV10's line-up": {"on_each_member's_sign": {"agree": 2, "disagree": 0}, "on_each_pair's_order": {"agree": 1, "disagree": 0}, "mean_difference": -0.035, "mean_absolute_difference_as_percent_of_the_mean_size": 2.2, "mean_absolute_difference_in_changes_between_members_as_percent_of_their_mean_size": 5.9}}}, {"quantity": "the electron barrier with the polarisation pointing towards the electrode, where HSE06 was also run in the whole stack, in eV", "methods_and_checks": ["Each is a shorted, periodic stack at 0 K, relaxed in r²SCAN+rVV10 in VASP from one domain, with interfaces that the learned potential PET-MAD proposed. The other methods are single points on that structure. The electrodes are strained onto the film, by amounts and in cells that can differ between members. An alloy is one ordered arrangement. A stack with an electrode of pure Fe, Co or Ni has collinear spin, and any other has no spin, even if it's magnetic. A barrier is the distance from the Fermi level to the film's band edge, extrapolated to its outermost cations along the straight line of the electrostatic potential at its middle's atoms, whose slope is the field. In a polar (001) fluorite that line is fitted with a tail from each face, which falls to 31% a plane, so its field is the one that the middle would have without the faces' distortions. The values with HSE06's edges are r²SCAN+rVV10's, moved by HSE06's shift of the edge in the film's bulk, so for one bulk their changes are r²SCAN+rVV10's own. These ideal interfaces miss our marks against measured ones, which are rough, oxidised and full of defects. Our 52 barriers with HSE06's edges are a mean of 0.6 eV (28%) off, counting three that we couldn't calculate as wholly wrong, and their changes between electrodes 0.47 eV (94%), with 71% of signs right. In GaN the Fermi level always came out too near the valence band, by up to 1.2 eV. In our own tests, HSE06 in the whole stack differed from its edges alone by a mean of 0.15 eV, and by up to 0.7 (25%). An electrode twice as thick moved two stacks' barriers by up to 0.07 eV (3%), and Quantum ESPRESSO matched VASP's PBEsol barriers to a mean of 0.01 eV (under 1%). Faces of nearly the same energy can have very different barriers, and the search can miss a lower one. Between HfO₂, Hf₀.₅Zr₀.₅O₂ and ZrO₂ on one electrode, beyond the usual shift between those films, 30% of the barriers differed by over 0.25 eV (14% of their mean), and the worst by 2.5 eV, which can reverse the change on switching. So such a difference may come from the face that was found, and not from the film or electrode."], "members": [{"member": "Hf₀.₅Zr₀.₅O₂", "note": "Its cell has 26 Å², with an electrode strained by up to 8%. It has doubts on spin.", "HSE06's edges on r²SCAN+rVV10's line-up": 2.66, "HSE06 in the whole stack": 2.68}, {"member": "ZrO₂", "note": "Its cell has 27 Å², with an electrode strained by up to 8%. It has doubts on spin.", "HSE06's edges on r²SCAN+rVV10's line-up": 2.45, "HSE06 in the whole stack": 2.46}], "agreement": {"margin": 0.05, "HSE06 in the whole stack against HSE06's edges on r²SCAN+rVV10's line-up": {"on_each_member's_sign": {"agree": 2, "disagree": 0}, "on_each_pair's_order": {"agree": 1, "disagree": 0}, "mean_difference": 0.015, "mean_absolute_difference_as_percent_of_the_mean_size": 0.6, "mean_absolute_difference_in_changes_between_members_as_percent_of_their_mean_size": 4.8}}}]}